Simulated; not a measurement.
{"material": "amorphous Si₆₃Mg₃₇ oxide", "nominal_atomic_percent": {"Mg": 14.07, "O": 61.98, "Si": 23.95}, "how_its_cells_were_made": "The learned potential PET-MAD-S 1.6 cooled 6 melts of about 100 atoms (starting temperature 3800 to 4200 K) at 84 to 92 K/ps, with its pressure corrected to DFT's, to 45% of their starting temperature, and then to 300 K in a few ps. VASP, in r²SCAN+rVV10 without spin, then relaxed each glass's atoms and volume at 0 K. Springs kept the hot anions from pairing. So fast a quench leaves more disorder than a real glass has, and the composition may really crystallise or unmix.", "cell": "Number 6 of 6. One cell's values scatter about the glass's.", "atoms_in_the_cell": {"Mg": 14, "O": 62, "Si": 24}, "structure": {"method": "A learned potential's quench, last relaxed in r²SCAN+rVV10 by our DFT code.", "cubic_cell_side_angstrom": 10.805, "positions_angstrom": {"Mg": [[6.09, 0.36, 6.18], [7.66, 9.48, 9.02], [2.41, 5.51, 8.23], [8.01, 5.8, 2.83], [0.43, 0.45, 4.91], [8.91, 2.17, 5.76], [4.12, 1.19, 3.9], [8.09, 0.24, 0.54], [5.1, 5.26, 0.43], [8.88, 7.47, 5.17], [7.54, 2.49, 2.62], [9.17, 7.83, 0.26], [4.84, 1.78, 1.05], [3.46, 2.76, 6.76]], "O": [[2.55, 0.62, 5.02], [1.31, 9.6, 6.27], [1.84, 7.24, 7.53], [0.69, 5.21, 9.32], [10.13, 7.97, 6.51], [8.87, 3.92, 2.02], [9.81, 5.82, 0.46], [9.63, 9.74, 0.73], [6.82, 2.48, 8.96], [9.1, 5.29, 8.27], [2.34, 0.94, 7.65], [4.06, 4.27, 7.84], [5.02, 2.04, 5.74], [5.39, 7.28, 0.34], [7.75, 7.34, 1.51], [6.43, 5.68, 8.68], [9.94, 3.48, 10.2], [9.29, 2.74, 7.92], [5.11, 6.24, 6.49], [5.22, 2.56, 2.8], [6.23, 10.07, 7.86], [8.46, 0.47, 9.34], [0.44, 7.69, 10.38], [3.98, 9.95, 6.79], [2.32, 3.61, 5.57], [1.26, 7.24, 4.93], [5.77, 8.38, 5.2], [1.69, 5.84, 0.89], [10.75, 4.95, 5.44], [6.88, 9.48, 0.14], [0.67, 3.74, 7.57], [3.71, 4.76, 2.19], [7.55, 7.13, 6.86], [3.72, 5.94, 9.81], [3.18, 1.15, 1.9], [5.12, 4.35, 4.56], [5.69, 10.74, 4.25], [9.26, 0.34, 5.09], [4.7, 8.19, 8.72], [6.48, 4.04, 6.73], [9.8, 6.57, 3.64], [1.45, 10.03, 9.55], [7.23, 6.37, 4.53], [6.91, 1.87, 0.72], [3.07, 8.34, 10.73], [7.61, 1.25, 6.87], [1.31, 5.16, 3.31], [7.56, 4.37, 10.67], [1.65, 3.29, 1.46], [7.42, 2.86, 4.57], [4.03, 10.72, 9.31], [1.33, 9.36, 1.36], [5.73, 8.77, 2.47], [7.92, 9.18, 3.99], [8.26, 0.62, 2.55], [2.25, 1.63, 10.31], [5.07, 3.38, 10.71], [8.25, 7.62, 9.31], [0.48, 0.99, 1.44], [6.21, 4.95, 2.16], [0.02, 2.32, 5.37], [10.45, 10.07, 3.24]], "Si": [[6.33, 6.93, 5.72], [5.45, 5.02, 7.53], [0.91, 7.91, 6.42], [9.08, 4.31, 0.49], [5.06, 4.18, 2.96], [2.08, 4.74, 2.01], [1.9, 1.73, 1.12], [8.09, 1.67, 8.33], [7.91, 6.39, 8.32], [4.18, 7.43, 10.03], [10.19, 4.05, 8.6], [6.49, 8.25, 1.12], [0.78, 3.63, 5.91], [8.88, 10.5, 3.71], [0.36, 6.03, 4.29], [6.07, 3.27, 5.37], [6.23, 9.26, 3.93], [4.74, 9.71, 8.22], [0.52, 6.06, 10.64], [2.48, 0.45, 9.24], [6.62, 3.05, 10.43], [0.02, 10.25, 1.66], [2.56, 10.6, 6.39], [1.57, 8.84, 10.66]]}}, "density": {"method": "The volume that VASP's r²SCAN+rVV10 gave after the learned potential's quench.", "known_error": "It was 4% from the measured density (root mean square) in 45 oxide glasses and dense films.", "g_per_cm3": 2.64}, "thermal_conductivity": {"method": "Calculated by the harmonic theory of Allen and Feldman, in r²SCAN+rVV10 without spin, by our plane-wave PAW DFT code. That relaxed the cell's atoms again at its volume, to 0.003 eV/Å, and found its force constants by perturbation theory, at 500 eV and Γ. They were interpolated to 4×4×4 wavevectors, with the long-ranged forces of the Born charges. A mode's diffusivity sums its couplings to the others by the heat flux, and we gave that sum's delta function a Gaussian's standard deviation of 1.4 meV, which is four spacings of the lower half of the modes. The modes have Bose–Einstein statistics, and the structure is frozen at every temperature. Anharmonicity, the long free paths of sound waves, any electrons' heat and a film's interfaces are left out.", "known_error": "It usually reads low, and it failed its check on films. For about 55 bulk oxide glasses at room temperature, it gave a median 0.8 of the measured value, and 0.65 to 1.1 for eight in ten. About a quarter of those were measured as diffusivities, which we multiplied by our own heat capacities. For 19 oxide and nitride films the median was 0.8 too, but that range was 0.5 to 1.6, and it predicted the changes between one laboratory's films no better than assuming none. In–Zn and In–Ga–Zn oxides read 0.45 to 0.75, and no oxide of Hf or Zr could be checked. Other temperatures are nearly unchecked, and the cold values can be much lower still, as Si₃N₄'s was at 100 K.", "at_300_k_w_per_m_k": 0.962, "along_x_y_and_z_at_300_k_w_per_m_k": [0.895, 0.988, 1.0], "by_temperature_w_per_m_k": {"100 K": 0.458, "150 K": 0.657, "200 K": 0.795, "250 K": 0.892, "300 K": 0.962, "400 K": 1.06, "500 K": 1.11, "600 K": 1.15}}, "dielectric_response": {"method": "Perturbation theory in r²SCAN+rVV10 by our DFT code, on a shifted 2×2×2 mesh, with the ions' part from the harmonic modes at Γ. One soft mode can dominate that part in a cell.", "known_error": "These weren't themselves checked against measurements. In 356 oxide cells both constants were a median 2% above those of a method in VASP, whose static constant erred by about 25% against measured oxides. That one was 1.6 to 1.8 times too high for five of nine films with much La or Zr, and only 0.4 to 0.6 of the four highest measured constants, those of Nb₂O₅, SrTa₂O₆, LaLuO₃ and a bismuth borate.", "electronic_dielectric_constant": 2.45, "static_dielectric_constant": 5.75, "mean_born_charges_e": {"Mg": 2.03, "O": -1.66, "Si": 3.1}}, "run_times": ["r²SCAN+rVV10 relaxation, perturbation theory with a field and Allen–Feldman sums in our DFT code (100 atoms): 467 s on 16 vCPUs (AMD EPYC)."]}